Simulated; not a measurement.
{"material": "Pt₃Sn(111) on NiGe(011) (MnP structure)", "family": "metal films on ceramics with which they would react", "design": {"metal": "Pt3Sn(111)", "substrate": "NiGe(011)"}, "interface": "Pt₃Sn(111) on NiGe(011) (MnP structure)", "metal_structure": "L1₂", "model": "A clean film on a clean face, at 0 K. It is strained to a common cell with at least six of its atoms to a layer, and never to a smaller one or a multiple of that, even where the two lattices match, so it usually meets the face at many different sites. The work of adhesion is the work to part them, or twice the metal's surface energy if that is less. The contact angle follows from it by the Young–Dupré equation.", "method": "r²SCAN+rVV10 with PAW at 450 eV, in the DFT code. The learned potential PET-MAD searched for the face's reconstruction and the film's placing, and DFT relaxed the lowest that it found, with the ceramic's lower half held and the film's outer layers rigid. There is no dipole correction. Each material's crystal and surface energy, and an insulator's band edges, were calculated once beforehand, and aren't among this design's timed runs.", "check_against_measurements": {"summary": "This method failed its check. On 45 pairs that would react, changes in the work of adhesion were 1.3 J/m² from those of liquid drops, mostly read at second hand, where 0.45 was allowed and predicting none gives 0.94. Under half of the large changes had the right sign. The drops' works were divided by 0.78, for temperature. A real drop lies on the products of its reaction, while this film lies on the unreacted crystal. The angle was not scored, and the height and any barrier are unchecked.", "properties": {}}, "warnings": ["The film is perfectly ordered, and none of its elements is let gather at a face. Its contact angle is only formal."], "work_of_adhesion_J_per_m2": 2.44, "work_to_part_J_per_m2": 2.44, "work_to_part_before_sides_relax_J_per_m2": 3.03, "work_to_part_by_PET_MAD_J_per_m2": 1.86, "given_back_as_sides_relax_J_per_m2": {"film": 0.51, "ceramic": 0.08}, "contact_angle_degrees": 65, "metal_surface_energy_J_per_m2": 1.71, "ceramic_surface_energy_mean_of_both_faces_J_per_m2": 1.6, "first_layer_above_highest_ceramic_atom_angstrom": 1.9, "first_layer_to_nearest_ceramic_atom": {"Pt–Ge": {"least_angstrom": 2.39, "mean_angstrom": 2.54, "film_atoms": 12, "film_atoms_near_the_least": 10, "near_means_within_angstrom": 0.35}, "Pt–Ni": {"least_angstrom": 2.75, "mean_angstrom": 3.05, "film_atoms": 12, "film_atoms_near_the_least": 8, "near_means_within_angstrom": 0.35}, "Sn–Ge": {"least_angstrom": 2.82, "mean_angstrom": 2.99, "film_atoms": 4, "film_atoms_near_the_least": 2, "near_means_within_angstrom": 0.35}, "Sn–Ni": {"least_angstrom": 2.86, "mean_angstrom": 3.08, "film_atoms": 4, "film_atoms_near_the_least": 2, "near_means_within_angstrom": 0.35}}, "in_the_top_angstrom_of_a_cell_of_the_bare_face": "2 Ge and 2 Ni", "area_angstrom2": 106.9, "film_principal_strains": [0.027, -0.0652], "angle_as_laid_between_film_shortest_in_plane_bond_and_face_shortest_repeat_degrees": 0.0, "k_mesh": [5, 2, 1], "crystals": ["NiGe is indexed in Pnma, with a = 5.301 Å, b = 3.433 Å, c = 5.782 Å, as DFT relaxed it. It started from the Crystallography Open Database's entry 9008935, which PET-MAD relaxed first.", "Pt₃Sn is indexed in Pm-3m, with a = 4.010 Å, as DFT relaxed it. It started from the Crystallography Open Database's entry 1523555, which PET-MAD relaxed first."], "structure_relaxed_by_PET_MAD": {"cell_angstrom": [[5.301, 0.0, 0.0], [0.0, 20.173, 0.0], [0.0, 0.0, 27.86]], "elements": ["Ge", "Ge", "Ge", "Ge", "Ge", "Ge", "Ni", "Ni", "Ni", "Ni", "Ni", "Ni", "Ni", "Ni", "Ni", "Ni", "Ni", "Ni", "Ge", "Ge", "Ge", "Ge", "Ge", "Ge", "Ge", "Ge", "Ge", "Ge", "Ge", "Ge", "Ni", "Ni", "Ni", "Ni", "Ni", "Ni", "Ni", "Ni", "Ni", "Ni", "Ni", "Ni", "Ge", "Ge", "Ge", "Ge", "Ge", "Ge", "Ge", "Ge", "Ge", "Ge", "Ge", "Ge", "Ni", "Ni", "Ni", "Ni", "Ni", "Ni", "Ni", "Ni", "Ni", "Ni", "Ni", "Ni", "Ge", "Ge", "Ge", "Ge", "Ge", "Ge", "Pt", "Pt", "Pt", "Pt", "Pt", "Pt", "Pt", "Pt", "Pt", "Pt", "Pt", "Pt", "Sn", "Sn", "Sn", "Sn", "Pt", "Pt", "Pt", "Pt", "Pt", "Pt", "Pt", "Pt", "Pt", "Pt", "Pt", "Pt", "Sn", "Sn", "Sn", "Sn", "Pt", "Pt", "Pt", "Pt", "Pt", "Pt", "Pt", "Pt", "Pt", "Pt", "Pt", "Pt", "Sn", "Sn", "Sn", "Sn", "Pt", "Pt", "Pt", "Pt", "Pt", "Pt", "Pt", "Pt", "Pt", "Pt", "Pt", "Pt", "Sn", "Sn", "Sn", "Sn"], "positions_angstrom": [[4.358, 6.198, 5.501], [4.358, 12.922, 5.501], [4.358, 19.646, 5.501], [3.594, 2.836, 5.5], [3.594, 9.56, 5.5], [3.594, 16.284, 5.5], [5.272, 1.479, 6.398], [5.272, 8.204, 6.398], [5.272, 14.928, 6.398], [2.68, 4.841, 6.398], [2.68, 11.566, 6.398], [2.68, 18.29, 6.398], [5.226, 4.187, 6.594], [5.226, 10.911, 6.594], [5.226, 17.635, 6.594], [2.724, 0.824, 6.593], [2.724, 7.549, 6.593], [2.724, 14.273, 6.593], [1.0, 6.178, 7.316], [1.0, 12.902, 7.316], [1.0, 19.626, 7.316], [1.65, 2.815, 7.316], [1.65, 9.54, 7.316], [1.65, 16.264, 7.316], [4.265, 1.02, 8.42], [4.265, 7.744, 8.42], [4.265, 14.469, 8.42], [3.685, 4.382, 8.421], [3.685, 11.106, 8.421], [3.685, 17.831, 8.421], [0.029, 2.991, 9.187], [0.029, 9.715, 9.187], [0.029, 16.44, 9.187], [2.622, 6.353, 9.187], [2.622, 13.078, 9.187], [2.622, 19.802, 9.187], [5.278, 5.813, 9.505], [5.285, 12.54, 9.532], [5.303, 19.271, 9.52], [2.665, 2.452, 9.529], [2.649, 9.185, 9.518], [2.673, 15.9, 9.5], [1.052, 1.043, 10.4], [1.018, 7.768, 10.339], [1.059, 14.49, 10.353], [1.592, 4.402, 10.354], [1.596, 11.131, 10.4], [1.633, 17.855, 10.339], [4.265, 2.721, 11.37], [4.239, 9.472, 11.328], [4.327, 16.178, 11.32], [3.623, 6.091, 11.323], [3.684, 12.807, 11.372], [3.71, 19.558, 11.329], [-0.007, 4.747, 12.183], [0.045, 11.43, 12.24], [0.089, 18.181, 12.145], [2.604, 1.343, 12.236], [2.562, 8.096, 12.146], [2.659, 14.836, 12.182], [-0.001, 0.709, 12.5], [-0.107, 7.437, 12.398], [-0.009, 14.191, 12.425], [2.662, 4.104, 12.43], [2.65, 10.795, 12.497], [2.759, 17.525, 12.399], [0.923, 2.803, 13.215], [0.819, 9.4, 13.227], [0.974, 16.231, 13.127], [1.677, 6.144, 13.126], [1.731, 12.89, 13.217], [1.829, 19.486, 13.229], [5.221, 8.089, 15.18], [2.452, 23.465, 15.131], [5.287, 18.651, 14.816], [2.864, 13.137, 15.408], [4.344, 10.786, 14.7], [1.891, 26.151, 15.518], [3.588, 20.864, 14.698], [0.768, 16.058, 15.52], [2.658, 8.576, 14.821], [5.058, 23.22, 15.394], [2.726, 18.163, 15.177], [5.473, 13.384, 15.118], [1.547, 10.838, 15.573], [4.429, 25.745, 14.845], [1.079, 20.922, 15.568], [3.529, 15.649, 14.83], [2.641, 9.72, 17.716], [5.344, 25.057, 17.512], [2.698, 19.93, 17.494], [5.231, 14.725, 17.737], [1.408, 12.375, 17.764], [3.849, 7.219, 17.519], [1.243, 22.464, 17.754], [4.106, 17.305, 17.522], [5.253, 9.834, 17.514], [2.713, 24.818, 17.742], [5.309, 19.807, 17.721], [2.601, 14.974, 17.522], [4.059, 12.271, 17.678], [1.207, 7.372, 17.715], [3.895, 22.364, 17.684], [1.447, 17.464, 17.712], [5.304, 11.383, 20.045], [2.654, 26.512, 20.045], [5.304, 21.469, 20.045], [2.654, 16.426, 20.045], [1.329, 8.861, 20.045], [3.979, 23.991, 20.045], [1.329, 18.947, 20.045], [3.979, 13.904, 20.045], [2.654, 11.383, 20.045], [5.304, 26.512, 20.045], [2.654, 21.469, 20.045], [5.304, 16.426, 20.045], [3.979, 8.861, 20.045], [1.329, 23.991, 20.045], [3.979, 18.947, 20.045], [1.329, 13.904, 20.045], [5.304, 8.02, 22.36], [2.654, 23.15, 22.36], [5.304, 18.107, 22.36], [2.654, 13.064, 22.36], [3.979, 10.542, 22.36], [1.329, 25.672, 22.36], [3.979, 20.629, 22.36], [1.329, 15.585, 22.36], [2.654, 8.02, 22.36], [5.304, 23.15, 22.36], [2.654, 18.107, 22.36], [5.304, 13.064, 22.36], [1.329, 10.542, 22.36], [3.979, 25.672, 22.36], [1.329, 20.629, 22.36], [3.979, 15.585, 22.36]]}, "structure_relaxed_by_DFT": {"cell_angstrom": [[5.301, 0.0, 0.0], [0.0, 20.173, 0.0], [0.0, 0.0, 27.86]], "elements": ["Ge", "Ge", "Ge", "Ge", "Ge", "Ge", "Ni", "Ni", "Ni", "Ni", "Ni", "Ni", "Ni", "Ni", "Ni", "Ni", "Ni", "Ni", "Ge", "Ge", "Ge", "Ge", "Ge", "Ge", "Ge", "Ge", "Ge", "Ge", "Ge", "Ge", "Ni", "Ni", "Ni", "Ni", "Ni", "Ni", "Ni", "Ni", "Ni", "Ni", "Ni", "Ni", "Ge", "Ge", "Ge", "Ge", "Ge", "Ge", "Ge", "Ge", "Ge", "Ge", "Ge", "Ge", "Ni", "Ni", "Ni", "Ni", "Ni", "Ni", "Ni", "Ni", "Ni", "Ni", "Ni", "Ni", "Ge", "Ge", "Ge", "Ge", "Ge", "Ge", "Pt", "Pt", "Pt", "Pt", "Pt", "Pt", "Pt", "Pt", "Pt", "Pt", "Pt", "Pt", "Sn", "Sn", "Sn", "Sn", "Pt", "Pt", "Pt", "Pt", "Pt", "Pt", "Pt", "Pt", "Pt", "Pt", "Pt", "Pt", "Sn", "Sn", "Sn", "Sn", "Pt", "Pt", "Pt", "Pt", "Pt", "Pt", "Pt", "Pt", "Pt", "Pt", "Pt", "Pt", "Sn", "Sn", "Sn", "Sn", "Pt", "Pt", "Pt", "Pt", "Pt", "Pt", "Pt", "Pt", "Pt", "Pt", "Pt", "Pt", "Sn", "Sn", "Sn", "Sn"], "positions_angstrom": [[4.358, 6.198, 5.501], [4.358, 12.922, 5.501], [4.358, 19.646, 5.501], [3.594, 2.836, 5.5], [3.594, 9.56, 5.5], [3.594, 16.284, 5.5], [5.272, 1.479, 6.398], [5.272, 8.204, 6.398], [5.272, 14.928, 6.398], [2.68, 4.841, 6.398], [2.68, 11.566, 6.398], [2.68, 18.29, 6.398], [5.226, 4.187, 6.594], [5.226, 10.911, 6.594], [5.226, 17.635, 6.594], [2.724, 0.824, 6.593], [2.724, 7.549, 6.593], [2.724, 14.273, 6.593], [1.0, 6.178, 7.316], [1.0, 12.902, 7.316], [1.0, 19.626, 7.316], [1.65, 2.815, 7.316], [1.65, 9.54, 7.316], [1.65, 16.264, 7.316], [4.265, 1.02, 8.42], [4.265, 7.744, 8.42], [4.265, 14.469, 8.42], [3.685, 4.382, 8.421], [3.685, 11.106, 8.421], [3.685, 17.831, 8.421], [0.029, 2.991, 9.187], [0.029, 9.715, 9.187], [0.029, 16.44, 9.187], [2.622, 6.353, 9.187], [2.622, 13.078, 9.187], [2.622, 19.802, 9.187], [5.276, 5.802, 9.488], [5.285, 12.525, 9.511], [5.301, 19.257, 9.503], [2.666, 2.439, 9.512], [2.65, 9.17, 9.504], [2.675, 15.889, 9.489], [1.053, 1.033, 10.374], [1.02, 7.763, 10.337], [1.055, 14.477, 10.34], [1.595, 4.39, 10.341], [1.597, 11.119, 10.375], [1.63, 17.85, 10.336], [4.271, 2.69, 11.354], [4.25, 9.441, 11.321], [4.336, 16.157, 11.324], [3.616, 6.069, 11.325], [3.681, 12.777, 11.354], [3.702, 19.528, 11.321], [-0.015, 4.712, 12.184], [0.035, 11.395, 12.236], [0.075, 18.165, 12.167], [2.615, 1.308, 12.235], [2.576, 8.078, 12.167], [2.665, 14.799, 12.181], [-0.001, 0.687, 12.447], [-0.117, 7.411, 12.38], [-0.019, 14.164, 12.413], [2.669, 4.077, 12.412], [2.653, 10.775, 12.448], [2.768, 17.497, 12.38], [0.943, 2.749, 13.173], [0.853, 9.367, 13.207], [0.989, 16.215, 13.097], [1.663, 6.128, 13.098], [1.708, 12.837, 13.173], [1.799, 19.453, 13.208], [5.149, 8.043, 15.09], [2.556, 23.445, 15.084], [5.364, 18.593, 14.884], [2.761, 13.156, 15.352], [4.267, 10.73, 14.68], [1.774, 26.036, 15.468], [3.684, 20.813, 14.678], [0.887, 15.946, 15.468], [2.59, 8.508, 14.884], [5.186, 23.236, 15.349], [2.806, 18.125, 15.09], [5.392, 13.359, 15.085], [1.499, 10.824, 15.529], [4.334, 25.703, 14.758], [1.153, 20.909, 15.53], [3.625, 15.614, 14.748], [2.593, 9.7, 17.682], [5.321, 25.065, 17.502], [2.755, 19.904, 17.455], [5.256, 14.729, 17.703], [1.429, 12.374, 17.733], [3.794, 7.208, 17.448], [1.223, 22.461, 17.732], [4.159, 17.294, 17.447], [5.198, 9.818, 17.456], [2.696, 24.815, 17.703], [5.36, 19.786, 17.682], [2.631, 14.979, 17.507], [4.071, 12.275, 17.584], [1.16, 7.365, 17.639], [3.882, 22.362, 17.587], [1.493, 17.451, 17.638], [5.302, 11.402, 19.992], [2.651, 26.532, 19.992], [5.302, 21.489, 19.992], [2.651, 16.445, 19.992], [1.326, 8.88, 19.992], [3.976, 24.01, 19.992], [1.326, 18.967, 19.992], [3.976, 13.924, 19.992], [2.651, 11.402, 19.992], [5.302, 26.532, 19.992], [2.651, 21.489, 19.992], [5.302, 16.445, 19.992], [3.977, 8.88, 19.992], [1.326, 24.01, 19.992], [3.977, 18.967, 19.992], [1.326, 13.924, 19.992], [5.302, 8.04, 22.307], [2.651, 23.17, 22.307], [5.302, 18.126, 22.307], [2.651, 13.083, 22.307], [3.976, 10.562, 22.307], [1.326, 25.691, 22.307], [3.976, 20.648, 22.307], [1.326, 15.605, 22.307], [2.651, 8.04, 22.307], [5.302, 23.17, 22.307], [2.651, 18.126, 22.307], [5.302, 13.083, 22.307], [1.326, 10.562, 22.307], [3.976, 25.691, 22.307], [1.326, 20.648, 22.307], [3.976, 15.605, 22.307]]}, "notes_on_the_results": {"warnings": ["By PET-MAD's energies of known phases, these two would react, by 0.09 eV an atom. This is their contact before any new phase has grown."]}, "run_times": ["search of a film's placings with PET-MAD (136 atoms): 150 s on 16 vCPUs (AMD EPYC).", "r²SCAN+rVV10 relaxation of a slab, 5 runs (64 to 136 atoms): 157 to 1,539 s each on 16 vCPUs (Intel Xeon)."]}